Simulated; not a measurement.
{"formula": "Ba8Pt3Au", "space_group": "R-3m", "property": "electric field gradients and quadrupole couplings", "method": {"name": "r²SCAN+rVV10", "program": "our DFT code", "known_error": "In our tests on 74 crystals, 83 quadrupole couplings of various elements lay typically 10% from the measured ones, and within 25% four times in five, though small ones can be far off."}, "notes": ["The gradients are for atoms at rest. Vzz is the tensor's principal value of largest size. A coupling is the size of eQVzz/h, for the isotope's tabulated quadrupole moment Q (Stone, IAEA, INDC(NDS)-0833, 2021). A site's number counts its element's sites in the structure's order. The gradients are calculated with harder PAW data than usual, which can change the gradients at elements other than Au by about a tenth.", "Spin–orbit coupling is left out, which can move the gradients at and beside Pt and Au. In our tests it moved some heavy elements' by next to nothing, and Bi's in Bi₂Se₃ by over half.", "The gradient at Pt is what is left of large parts that cancel. In our repeats of gradients over 0.3 × 10²¹ V/m² that passed our other checks, our DFT code's and VASP's sizes differed by over a quarter at 3 of 36 sites of Pd and 12 of 55 of Pt."], "caution": "Some of these results are doubtful; see the notes after them.", "structure": {"cell": {"a": 9.189, "c": 22.343}, "sites": [["Ba", "6c", 0, 0, 0.2423], ["Ba", "18h", 0.1609, 0.8391, 0.0909], ["Pt", "9d", 0.5, 0, 0.5], ["Au", "3b", 0, 0, 0.5]], "relaxed_in": "r²SCAN+rVV10", "starting_structure": "a calculated one from the Alexandria database"}, "values": {"sites": {"Ba1": {"Vzz_1e21_V_per_m2": 1.02, "asymmetry": 0.0, "isotope": "137Ba", "quadrupole_coupling_size_MHz": 5.84, "highest_NQR_line_MHz": 2.92}, "Ba2": {"Vzz_1e21_V_per_m2": -0.98, "asymmetry": 0.61, "isotope": "137Ba", "quadrupole_coupling_size_MHz": 5.61, "highest_NQR_line_MHz": 2.97}}}, "ground_state": {"method": "r²SCAN+rVV10", "program": "our DFT code", "energy_above_hull_meV_per_atom": 7, "magnetic_order": "none"}, "notes_on_the_results": {"notes": ["At Au, a coarser mesh of k-points changes the gradient by 6%.", "By Löwdin's projections, Au's d orbitals hold 9.69 electrons, and dxy + dx²−y² − (dxz + dyz)/2 − dz² is −0.01, with z along the axis of Vzz. These counts move charge from anions to cations, so they compare only between sites with like neighbours, and to about 0.03 electron. A positive imbalance makes Vzz more positive, but uneven p orbitals, which aren't counted, often outweigh it.", "At Ba1, Ba2 and Pt, a coarser mesh of k-points may change the gradient by up to a quarter, or by 0.04 × 10²¹ V/m² where it is small."]}, "run_times": {"this_property": ["Our DFT code, r²SCAN+rVV10 single point with electric field gradients, 2 runs (12 atoms, 800 eV cutoff): 51 s (6×6×6 k-mesh) and 64 s (7×7×7 k-mesh) on 16 vCPUs (AMD EPYC).", "Our DFT code, r²SCAN+rVV10 single point (12 atoms, 6×6×6 k-mesh): 24 s on 16 vCPUs (AMD EPYC).", "Together these used 37 vCPU-minutes."]}}